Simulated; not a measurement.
{"formula": "Ag2MgSnSe4", "space_group": "I-42m", "property": "orbital make-up of the electronic states", "method": {"name": "r²SCAN+rVV10, with Löwdin's projections of the states", "program": "our DFT code", "known_error": "In our tests on 61 crystals, our DFT code and VASP agreed within 0.05 eV on a centre and 1 point on a share nine times in ten, but another choice of orbitals often changes a share by 10 to 60% of itself, and typically moves a centre by 0.1 eV, or by 0.3 for an early metal's d and 0.7 for a metal's p."}, "notes": ["Our DFT code projects the states on free atoms' orbitals, made orthogonal by Löwdin's method, and our own script averages over energy, so counts and shares are approximate.", "A shell's centre is the mean energy of the middle 80% of its filled states, over all its element's atoms, and its marks are the means around their 10% and 90% points. Its count includes its share of the bonds, so a formally empty shell has one too.", "Energies are from the valence-band top, and states are counted down to −12 eV, or −17 for Sn 5s, Sn 5p and Se 4p. A shell may have gaps between its marks, so its centre is a mean and needn't be a level. Weight in a distant band can pull a mark far out, and the centre too.", "The shares of the highest filled and the lowest empty state are means over any states that are degenerate with them. Those within 0.3 eV can differ, since a flatter band nearby can outweigh that state.", "These states are calculated without spin–orbit coupling, which would split Se 4p and Sn 5p.", "The remaining notes are on the crystal's structure and ground state.", "r²SCAN+rVV10 puts Cu's and Ag's filled d levels too high, so such a compound's gap is typically 0.6 to 1.1 eV too narrow, and can close."], "caution": "Some of these results are doubtful; see the notes after them.", "structure": {"cell": {"a": 5.906, "c": 12.373}, "sites": [["Ag", "4d", 0, 0.5, 0.25], ["Mg", "2a", 0, 0, 0], ["Sn", "2b", 0, 0, 0.5], ["Se", "8i", 0.2475, 0.2475, 0.3788]], "relaxed_in": "r²SCAN+rVV10", "starting_structure": "a calculated one, made by putting other elements into a structure from the Materials Project or the Crystallography Open Database and relaxing it with the learned potential PET-OMat"}, "values": {"filled_shells": {"Ag 4d": {"electrons_per_atom": 9.8, "centre_eV": -3.28, "lower_mark_eV": -4.3, "upper_mark_eV": -1.4}, "Sn 5s": {"electrons_per_atom": 1.3, "centre_eV": -8.41, "lower_mark_eV": -13.7, "upper_mark_eV": -6.0}, "Sn 5p": {"electrons_per_atom": 2.0, "centre_eV": null, "lower_mark_eV": null, "upper_mark_eV": -2.1}, "Se 4p": {"electrons_per_atom": 4.9, "centre_eV": -2.85, "lower_mark_eV": -4.9, "upper_mark_eV": -0.7}}, "shares_within_0.3_eV_of_the_valence_band_top_percent": {"Se 4p": 72, "Ag 4d": 25, "the rest": 2}, "shares_within_0.3_eV_of_the_conduction_band_bottom_percent": {"Se 4p": 35, "Sn 5s": 19, "Ag 4d": 3, "the rest": 43}, "shares_of_the_highest_filled_state_percent": {"Se 4p": 74, "Ag 4d": 24, "the rest": 1}, "shares_of_the_lowest_empty_state_percent": {"Se 4p": 24, "Sn 5s": 20, "Ag 4d": 1, "the rest": 55}}, "ground_state": {"method": "r²SCAN+rVV10", "program": "our DFT code", "energy_above_hull_meV_per_atom": 32, "magnetic_order": "none"}, "notes_on_the_results": {"notes": ["Part of Sn 5p lies far down, among the s bands, which pull its lower mark down to −13.0 eV, and can pull its centre too, which comes out at −5.48 eV, so neither is given as a value.", "The rest of the states lies in shells that aren't named, such as most elements' outer s, or in no orbital, as between the atoms. At the conduction-band bottom it is so large that the named shells are a poor description. Most metals' empty p shells aren't projected on, so their neighbours' counts and shares take in part of that weight.", "The remaining notes are on the crystal's structure and ground state.", "Another structure of this formula, one from Alexandria in space group I-4, lies 13 meV per atom below the crystal."]}, "run_times": {"this_property": ["Our DFT code, r²SCAN+rVV10 single point with density of states (8 atoms, 6×6×6 k-mesh, 11×11×11 k-mesh for the density of states): 21 s on 16 vCPUs (AMD EPYC)."]}}